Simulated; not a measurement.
{"formula": "SrPdSi", "space_group": "P-6m2", "property": "relaxed structure and formation energy", "method": {"name": "r²SCAN", "program": "dft", "known_error": "On alloys and other crystals with few anions or none in our tests, it missed measured formation enthalpies by 0.05 eV per atom and volumes by 1.5% on average. Its competing phases and elements may have used any of our builds. Put on one zero, their energies agreed within 0.13 meV per atom in nine of ten, but about one magnetic run in fifty ended in another state."}, "notes": ["A learned potential took the relaxation's first steps, and DFT finished it. No distortion of lower symmetry was looked for, except any that an order of spins or orbitals brings, so the crystal may be unstable against one.", "The hull is built from a list of measured and predicted phases of these elements, in the same method. Most of those were relaxed by a learned potential and then loosely by DFT, which in a few left the potential's cell as it was.", "In our tests the cohesive energies of 22 transition metals missed by 0.4 eV per atom on average, and a compound carries its elements' errors in proportion.", "The states at the Fermi level are averaged over about 0.1 eV.", "The formation energy is relative to fcc Sr (ferromagnetic in r²SCAN, unlike the real metal; the moments lower that metal by about 8 meV per Sr atom), fcc Pd (ferromagnetic in r²SCAN, unlike the real metal; the moments lower that metal by about 10 meV per Pd atom) and diamond Si."], "values": {"formation_energy_eV_per_atom": -0.703, "energy_above_hull_meV_per_atom": 104, "cohesive_energy_eV_per_atom": 4.22, "band_gap_eV": 0.0, "states_at_fermi_level_per_eV_per_atom": 0.76, "unenhanced_sommerfeld_coefficient_mJ_per_K2_per_mol_of_atoms": 1.78, "density_g_per_cm3": 5.22, "volume_Å3_per_atom": 23.57, "magnetic_order": "none", "dimensions_of_bonding": 3, "is_polar": false, "nearest_neighbours_Å": {"Pd–Si": 2.4, "Sr–Si": 3.36}, "neighbours": {"Sr": "6 Si at 3.36 Å and 6 Pd at 3.36 Å", "Pd": "3 Si at 2.40 Å and 6 Sr at 3.36 Å", "Si": "3 Pd at 2.40 Å and 6 Sr at 3.36 Å"}, "lowest_mixture_of_other_formulas": [{"formula": "Sr3Pd3Si2", "space_group": "Pnma", "share_of_atoms": 0.485, "formation_energy_eV_per_atom": -0.751, "structure_is_from": "Alexandria"}, {"formula": "Sr3Pd4Si4", "space_group": "Immm", "share_of_atoms": 0.333, "formation_energy_eV_per_atom": -0.771, "structure_is_from": "OQMD"}, {"formula": "Sr2PdSi3", "space_group": "Fmmm", "share_of_atoms": 0.182, "formation_energy_eV_per_atom": -0.701, "structure_is_from": "Alexandria"}], "energy_above_that_mixture_meV_per_atom": 46}, "structure": {"cell": {"a": 4.164, "c": 4.708}, "sites": [["Sr", "1a", 0, 0, 0], ["Pd", "1d", "1/3", "2/3", 0.5], ["Si", "1f", "2/3", "1/3", 0.5]], "relaxed_in": "r²SCAN", "before_relaxation": {"source": "a calculated one from the Alexandria database", "space_group": "P-6m2", "cell": {"a": 4.236, "c": 4.572}, "sites": [["Sr", "1a", 0, 0, 0], ["Pd", "1d", "1/3", "2/3", 0.5], ["Si", "1f", "2/3", "1/3", 0.5]]}}, "notes_on_the_results": {"notes": ["The crystal lies 104 meV per atom above another structure of this formula, one from the Materials Project in space group P2_13. That structure has a formation energy of −0.807 eV per atom and 23.2 Å³ per atom, and is listed with 12 atoms in its primitive cell. On its own mesh of k-points, that structure's gap is zero in r²SCAN. The Materials Project or the COD lists a sample in that space group.", "No lower state came from starting with parallel or opposed spins."]}, "run_times": {"relaxation_and_ground_state": ["The learned potential PET-MAD, first guess at the structure, which DFT may not use (3 atoms): 11 s on 4 vCPUs (Intel Xeon).", "r²SCAN single point, 10 runs: from 8 s (3 atoms, 648 k-points, light settings) to 38 s (6 atoms, 432 k-points, spin-polarised, light settings) on 4 vCPUs (Intel Xeon), summing to 2.6 min.", "r²SCAN relaxation (3 atoms, 648 k-points, 5 steps): 15 s on 4 vCPUs (Intel Xeon).", "r²SCAN relaxation (3 atoms, 3,584 k-points, 6 steps): 14 s on 16 vCPUs (Intel Xeon).", "r²SCAN single point with band energies (3 atoms, 900 k-points, bands at 248 k-points): 15 s on 4 vCPUs (Intel Xeon).", "Together these used 17 vCPU-minutes."]}}